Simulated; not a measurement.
{"formula": "La2O3", "space_group": "Ia-3", "property": "a dopant's or impurity's charge states, levels and formation energy", "of": {"defect": "Ce on La's site", "site": ["La", "8a", 0, 0, 0]}, "series": ["Guests on La's site in La2O3 (Ia-3)", "Ce on La's site in different crystals"], "results": {"r²SCAN": {"method": {"name": "r²SCAN supercell at one k-point, searched from several starting structures in PBEsol, corrected for its size, and set against HSE06's band edges, with the energies of the states that are stable or nearly so from a larger supercell of 160 atoms", "program": "VASP 6.6.1 for the supercells and the alignment of the band edges, and our DFT code for the host's permittivities, gap in HSE06 and competing phases, with our own scripts for the search, the relaxations and the size correction", "known_error": "Levels of a 4f shell weren't checked against measurement. In r²SCAN, Eu's lay 1.1 and 2.9 eV nearer the valence band, in two crystals, than an empirical model of spectra puts them. Formation energies were checked only for 8 interstitial 3d metals in Si, and were 0.43 eV (16%) from measured ones on average, and mostly too low.", "formation_energies": "They are VASP's, all lowered by 0.07 eV, which is our DFT code's difference from it on single points at a charge of +1, each with its own elements. That is because VASP's PAW files here are lighter."}, "values": {"host_band_gap_in_HSE06_eV": 4.92, "stable_charges": [1, 0, -1, -3], "further_charges_may_be_stable": true, "transition_levels": [{"charges": "+1/0", "above_valence_band_eV": 3.18, "below_conduction_band_eV": 1.74}, {"charges": "0/-1", "above_valence_band_eV": null, "below_conduction_band_eV": null}, {"charges": "-1/-3", "above_valence_band_eV": null, "below_conduction_band_eV": null}], "formation_energy_with_fermi_level_at_valence_band_top_eV": {"+1": -3.2, "0": -0.02, "-1": null, "-2": 9.4, "-3": 14.18}, "formation_energy_with_fermi_level_in_mid_gap_eV": -0.73, "growth_for_these_energies": {"favours_the_defect": "most", "chemical_potentials_from_elements_at_0_K_eV": {"Ce": -0.02, "La": 0.0}, "in_equilibrium_with": ["solid La₃CeO₆ (structure by analogy)"]}, "unpaired_electrons": {"+1": 0, "0": 1, "-1": 2, "-3": 4}}, "bader_charges": {"method": "Bader's partition of r²SCAN's density in our DFT code, on VASP's structures and spins, in units of e. They are usually much smaller than formal charges.", "doubt": "For this defect, or for many in silicon, our DFT code warned of the partition, or left some electrons in basins without a nucleus. So all these charges may be far off.", "by_the_cell's_charge": {"+1": {"guest": 2.34, "atom_that_it_replaces": 2.11, "nearest_neighbours": [{"element": "O", "count": 6, "mean_charge": -1.34, "in_the_perfect_crystal": -1.4}]}, "0": {"guest": 2.08, "atom_that_it_replaces": 2.11, "nearest_neighbours": [{"element": "O", "count": 6, "mean_charge": -1.4, "in_the_perfect_crystal": -1.4}]}, "−1": {"guest": 2.08, "atom_that_it_replaces": 2.11, "nearest_neighbours": [{"element": "O", "count": 6, "mean_charge": -1.4, "in_the_perfect_crystal": -1.4}]}, "−3": {"guest": 2.06, "atom_that_it_replaces": 2.11, "nearest_neighbours": [{"element": "O", "count": 6, "mean_charge": -1.4, "in_the_perfect_crystal": -1.4}]}}}, "second_code": {"method": "Our DFT code repeated the stable states in r²SCAN as single points on VASP's structures and spins, with its own PAW files and its own energies of the elements. It then searched each for a lower electronic state, with the spin free and the atoms held. The structures, the band edges, any change in a larger supercell and any hydrogen-like estimate are taken from the first calculation, so those aren't checked.", "levels_above_valence_band": {"(+1/0)": {"VASP_eV": 3.18, "dft_eV": 3.19, "difference_as_percent_of_the_gap": 0.1}}, "formation_energy_from_the_elements_in_mid_gap": {"VASP_eV": -0.69, "dft_eV": -0.76, "difference_as_percent": -9.6}, "search_by_charge": {"+1": "It found no state more than 0.05 eV lower.", "0": "It found no state more than 0.05 eV lower.", "−1": "It found no state more than 0.05 eV lower.", "−3": "It found no state more than 0.05 eV lower."}}, "g0w0": {"method": "Our DFT code ran G₀W₀ from r²SCAN, without spin–orbit coupling, on the host's own cell, with a k-mesh of 2×2×2, and on the defect's closed shells, with the supercell's 80 sites and one k-point. A closed shell's quasiparticle gives the level with the atoms held, and our own code corrects that for the cell's size, taking its charge as a point. VASP's energy of the relaxation that follows is added where an electron leaves, and subtracted where one arrives. A level that takes several electrons at once is the mean of its steps. These levels weren't converged in the cell's size or checked against measurements, and a d or f level can depend strongly on the functional from which G₀W₀ starts.", "host's_gap_eV": 5.26, "levels": {"(+1/0)": {"r²SCAN's_level_as_percent_of_HSE06's_gap": 65, "doubt": "Our DFT code warned of this quasiparticle, or it mixes several of r²SCAN's orbitals.", "G₀W₀'s_level_above_its_valence_band_eV": 3.17, "as_percent_of_its_gap": 60, "steps": [{"from_charge": 1, "to_charge": 0, "G₀W₀'s_level_with_the_atoms_held_eV": 4.12, "r²SCAN's_relaxation_energy_eV": 0.94, "change_in_a_larger_supercell_eV": -0.01}]}}}}, "HSE06": {"method": {"name": "HSE06 supercell at one k-point, with the atoms relaxed from where r²SCAN left them after a search in PBEsol, and corrected for its size, with r²SCAN's changes of energy in a larger supercell of 160 atoms", "program": "Our DFT code, after the semilocal runs in VASP 6.6.1, with our own scripts for the search, the relaxations and the size correction", "known_error": "Levels of a 4f shell weren't checked against measurement. In r²SCAN, Eu's lay 1.1 and 2.9 eV nearer the valence band, in two crystals, than an empirical model of spectra puts them."}, "values": {"host_band_gap_eV": 4.94, "stable_charges": [1, 0, -1, -2, -3], "transition_levels": [{"charges": "+1/0", "above_valence_band_eV": 2.85, "below_conduction_band_eV": 2.1}, {"charges": "0/-1", "above_valence_band_eV": 4.73, "below_conduction_band_eV": 0.22}, {"charges": "-1/-2", "above_valence_band_eV": 4.88, "below_conduction_band_eV": 0.07}, {"charges": "-2/-3", "above_valence_band_eV": 4.88, "below_conduction_band_eV": 0.06}], "capture_of_a_carrier": {"charge_before": 0, "captures": "hole", "zero_phonon_line_eV": 2.85, "relaxation_energy_eV": 1.32, "mean_phonon_energy_meV": 58, "huang_rhys_factor": 22.6, "classical_barrier_to_nonradiative_capture_eV": 0.44, "emission_peak_if_radiative_eV": 1.53, "emission_width_at_300_K_eV": 0.73}}}, "DD-RSH-CAM": {"method": {"name": "DD-RSH-CAM supercell at one k-point, with the atoms relaxed from where r²SCAN left them after a search in PBEsol, and corrected for its size, with r²SCAN's changes of energy in a larger supercell of 160 atoms", "program": "Our DFT code, after the semilocal runs in VASP 6.6.1, with our own scripts for the search, the relaxations and the size correction", "known_error": "Levels of a 4f shell weren't checked against measurement. In r²SCAN, Eu's lay 1.1 and 2.9 eV nearer the valence band, in two crystals, than an empirical model of spectra puts them."}, "values": {"host_band_gap_eV": 6.22, "stable_charges": [1, 0, -1, -2, -3], "transition_levels": [{"charges": "+1/0", "above_valence_band_eV": 3.76, "below_conduction_band_eV": 2.46}, {"charges": "0/-1", "above_valence_band_eV": 5.63, "below_conduction_band_eV": 0.58}, {"charges": "-1/-2", "above_valence_band_eV": 5.79, "below_conduction_band_eV": 0.43}, {"charges": "-2/-3", "above_valence_band_eV": 5.8, "below_conduction_band_eV": 0.41}], "capture_of_a_carrier": {"charge_before": 0, "captures": "hole", "zero_phonon_line_eV": 3.76, "relaxation_energy_eV": 1.61, "mean_phonon_energy_meV": 60, "huang_rhys_factor": 27.0, "classical_barrier_to_nonradiative_capture_eV": 0.71, "emission_peak_if_radiative_eV": 2.14, "emission_width_at_300_K_eV": 0.81}}}}, "formation_energy_from_the_elements_in_mid_gap": {"about": "The guest comes from its element at 0 K, and any atom that it replaces returns to its own, so no compound limits their chemical potentials. The Fermi level is in the middle of HSE06's gap, and each method has its own lowest charge there. The elements have r²SCAN's structures and magnetic orders in each method, but for weak moments and moves worth under 0.05 eV, and any change that r²SCAN found in a larger supercell is added in each. Unless it's noted otherwise, the r²SCAN and rev-vdW-DF2 values are VASP's, shifted by our DFT code's difference from it on single points in r²SCAN. The HSE06 value comes from the same code and supercells as its levels, with no dispersion forces. The rev-vdW-DF2 value comes from single points in VASP on r²SCAN's structures and spins, at each charge within 0.5 eV of the lowest in r²SCAN. HSE06's and rev-vdW-DF2's formation energies haven't been checked against measurements. HSE06's value rests on elemental Ce and La, and a hybrid is poorly suited to a metal with partly filled d bands.", "r²SCAN": {"program": "VASP, shifted towards our DFT code", "charge": 1, "energy_eV": -0.76}, "HSE06": {"program": "our DFT code", "charge": 1, "energy_eV": -1.17, "by_charge_with_fermi_level_at_valence_band_top_eV": {"+1": -3.64, "0": -0.8, "−1": 3.93, "−2": 8.81, "−3": 13.69}}, "rev-vdW-DF2": {"program": "VASP, shifted towards our DFT code", "charge": 1, "energy_eV": -0.5}, "agreement": {"on_the_sign": "they agree", "spread_eV": 0.67, "spread_as_percent_of_the_mean_size": 83}}, "explaining_quantities": {"about": "These are for the first supercell, and the charges that came out stable, except those whose energy is only an estimate. Each functional relaxes from the last one's structure, and stops once it's predicted to gain under 8 meV more (16 in r²SCAN, after its first step), so distances may be a few hundredths of an Å off its own minimum, or still the last one's. One k-point can split bonds that should be equal, by as much as 6% for a soft centre in a narrow gap, and so a splitting of that size doesn't show a real distortion. A guest's move off its site may be false too. Orbitals are Kohn–Sham ones at the supercell's one k-point, which misses the band edges, and count from that functional's own valence-band top with no correction for the cell's charge, so they aren't transition levels. The nearest atoms needn't all be bonded.", "host_band_edges_on_r²SCAN's_structure_with_the_mean_potentials_aligned": {"r²SCAN": {"valence_band_top_eV": 0.0, "conduction_band_bottom_eV": 3.9}, "HSE06": {"valence_band_top_eV": -0.68, "conduction_band_bottom_eV": 4.25}}, "host_static_permittivity_in_r²SCAN_principal_values": [17.3, 17.3, 17.3], "r²SCAN": {"moments_and_shares": "within VASP's atomic spheres", "nearest_atoms_of_the_replaced_atom_Å": {"O": [2.45, 2.45, 2.45, 2.45, 2.45, 2.45]}, "by_charge": {"+1": {"nearest_atoms_Å": {"O": [2.29, 2.29, 2.29, 2.29, 2.29, 2.29]}, "guest_off_its_site_Å": 0.0, "largest_move_of_a_host_atom_Å": 0.17, "the_cell's_moment_μB": 0, "highest_filled_orbital": {"eV": -0.11, "percent_on_the_guest": 0}, "lowest_empty_orbital": {"eV": 2.24, "percent_on_the_guest": 100}}, "0": {"nearest_atoms_Å": {"O": [2.42, 2.43, 2.43, 2.43, 2.43, 2.43]}, "guest_off_its_site_Å": 0.0, "largest_move_of_a_host_atom_Å": 0.03, "the_cell's_moment_μB": 1, "moment_on_the_guest_μB": 0.96, "highest_filled_orbital": {"eV": 3.4, "percent_on_the_guest": 99}, "lowest_empty_orbital": {"eV": 4.14, "percent_on_the_guest": 3}}, "-1": {"is_settled": false, "nearest_atoms_Å": {"O": [2.37, 2.42, 2.42, 2.43, 2.43, 2.44]}, "guest_off_its_site_Å": 0.02, "largest_move_of_a_host_atom_Å": 0.13, "the_cell's_moment_μB": 2, "moment_on_the_guest_μB": 0.96, "highest_filled_orbital": {"eV": 3.5, "percent_on_the_guest": 96}, "lowest_empty_orbital": {"eV": 4.14, "percent_on_the_guest": 1}}, "-3": {"nearest_atoms_Å": {"O": [2.36, 2.36, 2.37, 2.43, 2.43, 2.43]}, "guest_off_its_site_Å": 0.03, "largest_move_of_a_host_atom_Å": 0.15, "the_cell's_moment_μB": 4, "moment_on_the_guest_μB": 0.95, "highest_filled_orbital": {"eV": 3.64, "percent_on_the_guest": 99}, "lowest_empty_orbital": {"eV": 4.14, "percent_on_the_guest": 1}}}}, "HSE06": {"moments_and_shares": "Hirshfeld's and Voronoi's, in our DFT code", "nearest_atoms_of_the_replaced_atom_Å": {"O": [2.45, 2.45, 2.45, 2.45, 2.45, 2.45]}, "by_charge": {"+1": {"nearest_atoms_Å": {"O": [2.28, 2.28, 2.28, 2.28, 2.28, 2.28]}, "guest_off_its_site_Å": 0.0, "largest_move_of_a_host_atom_Å": 0.18, "the_cell's_moment_μB": 0, "highest_filled_orbital": {"eV": -0.11, "percent_on_the_guest": 0}, "lowest_empty_orbital": {"eV": 4.14, "percent_on_the_guest": 94}}, "0": {"nearest_atoms_Å": {"O": [2.42, 2.42, 2.42, 2.43, 2.43, 2.43]}, "guest_off_its_site_Å": 0.0, "largest_move_of_a_host_atom_Å": 0.03, "the_cell's_moment_μB": 1, "moment_on_the_guest_μB": 1.0, "highest_filled_orbital": {"eV": 2.38, "percent_on_the_guest": 97}, "lowest_empty_orbital": {"eV": 5.22, "percent_on_the_guest": 1}}, "-1": {"nearest_atoms_Å": {"O": [2.36, 2.42, 2.42, 2.43, 2.43, 2.43]}, "guest_off_its_site_Å": 0.01, "largest_move_of_a_host_atom_Å": 0.14, "the_cell's_moment_μB": 2, "moment_on_the_guest_μB": 1.0, "highest_filled_orbital": {"eV": 3.93, "percent_on_the_guest": 0}, "lowest_empty_orbital": {"eV": 5.21, "percent_on_the_guest": 1}}, "-2": {"nearest_atoms_Å": {"O": [2.41, 2.43, 2.43, 2.45, 2.49, 2.49]}, "guest_off_its_site_Å": 0.13, "largest_move_of_a_host_atom_Å": 0.14, "the_cell's_moment_μB": 3, "moment_on_the_guest_μB": 1.21, "highest_filled_orbital": {"eV": 3.96, "percent_on_the_guest": 13}, "lowest_empty_orbital": {"eV": 5.2, "percent_on_the_guest": 0}}, "-3": {"nearest_atoms_Å": {"O": [2.35, 2.36, 2.37, 2.43, 2.43, 2.44]}, "guest_off_its_site_Å": 0.02, "largest_move_of_a_host_atom_Å": 0.15, "the_cell's_moment_μB": 4, "moment_on_the_guest_μB": 1.01, "highest_filled_orbital": {"eV": 3.92, "percent_on_the_guest": 0}, "lowest_empty_orbital": {"eV": 5.2, "percent_on_the_guest": 1}}}}, "DD-RSH-CAM": {"moments_and_shares": "Hirshfeld's and Voronoi's, in our DFT code", "nearest_atoms_of_the_replaced_atom_Å": {"O": [2.45, 2.45, 2.45, 2.45, 2.45, 2.45]}, "by_charge": {"+1": {"nearest_atoms_Å": {"O": [2.27, 2.27, 2.28, 2.28, 2.28, 2.28]}, "guest_off_its_site_Å": 0.0, "largest_move_of_a_host_atom_Å": 0.19, "the_cell's_moment_μB": 0, "highest_filled_orbital": {"eV": -0.11, "percent_on_the_guest": 0}, "lowest_empty_orbital": {"eV": 6.45, "percent_on_the_guest": 2}}, "0": {"nearest_atoms_Å": {"O": [2.42, 2.43, 2.43, 2.43, 2.43, 2.44]}, "guest_off_its_site_Å": 0.0, "largest_move_of_a_host_atom_Å": 0.02, "the_cell's_moment_μB": 1, "moment_on_the_guest_μB": 1.0, "highest_filled_orbital": {"eV": 0.95, "percent_on_the_guest": 92}, "lowest_empty_orbital": {"eV": 6.51, "percent_on_the_guest": 1}}, "-1": {"nearest_atoms_Å": {"O": [2.36, 2.42, 2.43, 2.44, 2.44, 2.44]}, "guest_off_its_site_Å": 0.01, "largest_move_of_a_host_atom_Å": 0.14, "the_cell's_moment_μB": 2, "moment_on_the_guest_μB": 1.0, "highest_filled_orbital": {"eV": 4.41, "percent_on_the_guest": 0}, "lowest_empty_orbital": {"eV": 6.5, "percent_on_the_guest": 1}}, "-2": {"nearest_atoms_Å": {"O": [2.41, 2.42, 2.44, 2.45, 2.5, 2.5]}, "guest_off_its_site_Å": 0.14, "largest_move_of_a_host_atom_Å": 0.14, "the_cell's_moment_μB": 3, "moment_on_the_guest_μB": 1.21, "highest_filled_orbital": {"eV": 4.44, "percent_on_the_guest": 11}, "lowest_empty_orbital": {"eV": 6.49, "percent_on_the_guest": 1}}, "-3": {"nearest_atoms_Å": {"O": [2.36, 2.36, 2.37, 2.43, 2.44, 2.45]}, "guest_off_its_site_Å": 0.02, "largest_move_of_a_host_atom_Å": 0.15, "the_cell's_moment_μB": 4, "moment_on_the_guest_μB": 1.01, "highest_filled_orbital": {"eV": 4.4, "percent_on_the_guest": 0}, "lowest_empty_orbital": {"eV": 6.49, "percent_on_the_guest": 1}}}}}, "structure": {"host": {"relaxed_in": "r²SCAN", "relaxed_by": "our DFT code", "cell": {"a": 11.379}, "sites": [["La", "8a", 0, 0, 0], ["La", "24d", 0.2789, 0, 0.25], ["O", "48e", 0.102, 0.1393, 0.6285]], "starting_structure": "a calculated one from the Materials Project"}, "defect_in_r²SCAN": {"supercell_vectors_Å": [[0.0, 0.0, -11.379], [0.0, 11.379, 0.0], [11.379, 0.0, 0.0]], "the_16_nearest_atoms_from_the_guest_by_charge_Å": {"+1": [["O", 1.4, -1.04, 1.49], ["O", -1.04, 1.49, 1.4], ["O", 1.49, 1.4, -1.04], ["O", 1.04, -1.49, -1.4], ["O", -1.4, 1.04, -1.49], ["O", -1.49, -1.4, 1.04], ["La", -2.5, -0.02, 2.84], ["La", -2.84, 2.49, 0.01], ["La", 2.84, -2.5, -0.02], ["La", 2.49, 0.01, -2.84], ["La", 0.02, -2.84, 2.5], ["La", -0.02, 2.84, -2.5], ["La", 3.17, 0.03, 2.84], ["La", 2.84, 3.18, 0.03], ["La", -3.18, -0.03, -2.85], ["La", -2.84, -3.18, -0.02]], "0": [["O", 1.14, -1.57, -1.46], ["O", 1.45, -1.14, 1.57], ["O", -1.46, 1.14, -1.57], ["O", 1.57, 1.46, -1.14], ["O", -1.58, -1.45, 1.14], ["O", -1.14, 1.58, 1.46], ["La", 2.84, -2.5, -0.01], ["La", 0.0, -2.83, 2.5], ["La", -2.5, 0.0, 2.83], ["La", -2.84, 2.5, 0.0], ["La", 2.5, 0.0, -2.84], ["La", -0.01, 2.84, -2.5], ["La", 3.17, 0.0, 2.84], ["La", -3.17, -0.01, -2.84], ["La", -2.84, -3.17, -0.01], ["La", -0.01, -2.84, -3.17]], "-1, not settled": [["O", 1.49, 1.47, -1.1], ["O", -1.45, 1.13, -1.57], ["O", 1.15, -1.56, -1.45], ["O", -1.14, 1.57, 1.47], ["O", -1.57, -1.46, 1.15], ["O", 1.46, -1.15, 1.58], ["La", -2.82, 2.51, 0.01], ["La", 0.0, 2.84, -2.5], ["La", -2.51, 0.0, 2.83], ["La", 0.02, -2.84, 2.51], ["La", 2.57, 0.07, -2.78], ["La", 2.85, -2.51, -0.01], ["La", -2.83, -3.15, -0.01], ["La", -3.15, 0.0, -2.84], ["La", 0.03, -2.82, -3.17], ["La", 0.02, 2.84, 3.17]], "-3": [["O", 1.46, -1.12, 1.47], ["O", 1.1, -1.49, -1.47], ["O", -1.47, -1.47, 1.13], ["O", 1.58, 1.45, -1.14], ["O", -1.16, 1.56, 1.45], ["O", -1.46, 1.15, -1.57], ["La", -0.01, 2.81, -2.52], ["La", 2.53, -0.01, -2.81], ["La", -2.84, 2.51, 0.02], ["La", 2.78, -2.58, -0.07], ["La", -2.57, -0.1, 2.8], ["La", 0.08, -2.8, 2.58], ["La", 2.85, 3.12, 0.02], ["La", -0.02, 2.81, 3.16], ["La", -3.14, -0.03, -2.83], ["La", 0.07, -2.93, -3.08]]}}}, "notes": {"on all the methods": ["Charges from +1 to −3 were calculated, in a supercell of 80 atoms whose images lie 11.4 Å apart. There, at one mean-value k-point, away from Γ, VASP relaxed 82 defect structures with PBEsol, and then, with r²SCAN, the best at each charge that the defect held. A relaxation stops, often at its first step in the second functional, once it is predicted to gain under 4 meV more in the first or 8 meV in the second (16 after its first step), and that gain is counted. One that runs out of steps may have up to 50 meV left. The size correction (after Kumagai and Oba) uses a static permittivity of 17.3. Of the structures in PBEsol, 36 began from random distortions on the reported site, at charges of +1, 0, −1, −2 and −3, and five of these came to no usable end. Where PBEsol left other forms near the best there, the lowest few were relaxed in r²SCAN too. That stage found no clearly lower state that is counted. Each of two sites of La had its own search through the charges. The numbers here are for the site La1, on which the defect costs least in r²SCAN, to within 0.05 eV, at a charge of 0.", "The levels on the other site are only for information, and are from r²SCAN's energies in the first supercell, counted from HSE06's valence-band top. On La2 it costs 0.07 eV more in mid-gap, and has (+1/0) at 3.17 eV; (0/−1) at 4.61 eV; (−1/−2) at 4.73 eV; (−2/−3) at 4.79 eV, though not all of that is settled.", "Only the nearest neighbours are listed, so longer bonds may be left out.", "An element's sites are numbered in the order in which the structure lists them.", "Every value leaves out spin–orbit coupling, which in r²SCAN hardly changes the host's gap.", "The host was relaxed with its symmetry kept. On a coarser k-mesh that both codes took, VASP's gap with the supercell's PAW files differs from our DFT code's in HSE06 by +0.018 eV (+0.4%), and in DD-RSH-CAM by −0.001 eV (+0.0%).", "DD-RSH-CAM's share of exact exchange comes from the electronic permittivity in r²SCAN, and wasn't made self-consistent. Fitted to the screening in the random-phase approximation on r²SCAN's bands, its inverse range is 1.35 Å⁻¹.", "The search can still miss a lower structure. In 91 settled defects of a random sample, twelve further random starting structures at each charge that they held lowered the least energy at some Fermi level by over 0.1 eV in 11, in r²SCAN's first supercell. The median of those falls was 0.4 eV (17% of the gap), and the largest 1.9 eV. Counting unstable charges too, 27 of 424 states fell by over 0.1 eV. This record's values include no such further random structures.", "To scale any error here, 0.1 eV is 2% of this crystal's gap in HSE06. The tests and other runs of ours that the methods' notes cite mostly used earlier builds of the programs."], "on r²SCAN": ["Aligned by the mean electrostatic potential, HSE06's valence-band top lies 0.67 eV below r²SCAN's, and its conduction-band bottom 0.35 eV above r²SCAN's, whose gap is 3.90 eV with the supercell's settings. Unless it is said below, a deep level stays put while those edges move, so its depth changes by that edge's shift.", "With r²SCAN, VASP also relaxed the states that are stable or nearly so in a larger supercell, of 160 atoms whose images lie 16.1 Å apart, and corrected them likewise. That changed their energies by +0.01 eV at +1, 0.00 eV at 0, +0.01 eV at −1, +0.02 eV at −2 and +0.04 eV at −3. The results include those changes, while the structures and the relaxation that follows a capture are the first cell's. Any other charge takes the change of the nearest one that was repeated. Counting from the valence-band top, the first cell alone gave (+1/0) at 3.19 eV; (0/−1) at 4.61 eV; (−1/−3) at 4.78 eV. Not all of that is settled.", "At a charge of +1, it has 6 O at 2.29 Å, where La had 6 O at 2.45 Å. At a charge of 0, with one unpaired electron and 95% of the atoms' spin on one Ce, it has 6 O at 2.43 Å, where La had 6 O at 2.45 Å. At a charge of −1, with two unpaired electrons and 69% of the atoms' spin on one Ce, it has 6 O at 2.37 to 2.44 Å, where La had 6 O at 2.45 Å. At a charge of −3, with four unpaired electrons and 45% of the atoms' spin on one Ce, it has 6 O at 2.36 to 2.43 Å, where La had 6 O at 2.45 Å.", "Of that relaxation, 0.33 eV is the correction for the cell's size, mostly for the ions' polarisation beyond it. The motion and its forces are only those within the cell. By the forces that set off that motion, the phonons' mean energy is 57 meV, and so the Huang–Rhys factor is 20. That makes the band 0.60 eV wide at half its height in the cold, and 0.67 eV at 300 K. The two states' parabolas cross 0.89 eV up, which is the classical barrier to capture without light. Any error in HSE06's gap passes into these energies. Stiff modes rule the phonons' mean energy, so the Huang–Rhys factor is a lower bound. This isn't the light of a transition within Ce's own d or f shells, which wasn't calculated. The hole is taken from its band's edge, though by this method it first traps itself in this crystal, by 0.36 eV, which would lower the zero-phonon line by as much. In our tests of an earlier version of this method in GaN, emission peaks were 0.15 to 0.9 eV too low, or 4 to 26% of its gap.", "Where Ce has a partly filled d or f shell, its levels are less sure, since r²SCAN misplaces such a shell. Spin–orbit coupling is left out, though it is strong in the f shell of Ce. Much of the conduction-band bottom lies on La, whose 4f levels r²SCAN misplaces, so the defect's levels are less sure than usual.", "These numbers aren't settled, and are only for information. With the Fermi level at the valence-band top, the formation energy came out at 4.60 eV at a charge of −1. Counted from the valence-band top, the runs put the level (0/−1) at 4.62 eV and the level (−1/−3) at 4.79 eV.", "O₂ is taken as no richer than at 1000 K and 1 bar, and all else is at 0 K. With the Fermi level less than 3.20 eV above the valence-band top, or less than 0.20 eV below the conduction-band bottom, its energy is below zero, so it would form until it had pushed the Fermi level back. When neutral it costs about nothing, so it mixes freely with the host.", "The energy at a charge of −1 and the levels beside it aren't settled, since they turn on whether one of its orbitals shifts with a band edge from r²SCAN to HSE06. HSE06 often makes so wide a gap too narrow, by a few tenths of an eV or, in the widest, by over 2 eV, so levels may lie further from one edge or both than is given, and one just inside the true gap may be missed. The edges' error also passes into the formation energies of charged states, and of those with a shallow or localised carrier.", "The chemical potentials rest on energies at 0 K in r²SCAN, by our DFT code, of the elements, the host and any competing phases, each relaxed within its symmetry and searched for lower magnetic states in small cells. Those phases were picked from lists of known and predicted crystals by earlier calculations and learned potentials' estimates, so one may have been missed. Unmeasured cells that seem to be only the host with a little of the guest weren't counted.", "The formation energy depends only on the difference between the two chemical potentials, and other pairs may give the same.", "The potentials depend on a compound of which our lists have no measured structure. If it isn't really so stable, the defect would usually cost less."], "on HSE06": ["Our DFT code then relaxed the perfect cell and six of the defect's structures in HSE06, on the same lattice. The perfect cell's atoms moved by up to 0.01 Å, which gained 0.01 eV, and the defect's structures were given the same moves beforehand. The valence-band top and the gap of 4.94 eV are HSE06's by our DFT code for the crystal's own cell, whose atoms were relaxed likewise, but on a k-mesh and with its symmetry kept. That widened the gap by 0.02 eV.", "At each structure's end our DFT code searched for a lower electronic state, with the net spin free. The atoms were held in that search, so it can miss a state that is lower only once they have moved. For the states that count it found none more than 0.03 eV lower.", "With r²SCAN, VASP also relaxed the states that are stable or nearly so in a larger supercell, of 160 atoms whose images lie 16.1 Å apart, and corrected them likewise. That changed their energies by +0.01 eV at +1, 0.00 eV at 0, +0.01 eV at −1, +0.02 eV at −2 and +0.04 eV at −3. HSE06 wasn't run in that cell, and its energies at those charges are given the same changes. Any other charge takes the change of the nearest one that was repeated.", "As the Fermi level rises through the gap, the defect's charge goes from +1 to 0, then −1, then −2, then −3. (+1/0) lies 2.85 eV above the valence-band top and 2.10 eV below the conduction-band bottom. (0/−1) lies 4.73 eV above the valence-band top and 0.22 eV below the conduction-band bottom. (−1/−2) lies 4.88 eV above the valence-band top and 0.07 eV below the conduction-band bottom. (−2/−3) lies 4.88 eV above the valence-band top and 0.06 eV below the conduction-band bottom.", "Not all of that study's levels are settled.", "At a charge of +1, it has 6 O at 2.28 Å, where La had 6 O at 2.45 Å. At a charge of 0, with one unpaired electron and 97% of the atoms' spin on one Ce, it has 6 O at 2.43 Å, where La had 6 O at 2.45 Å. At a charge of −1, with two unpaired electrons and 50% of the atoms' spin on one Ce, it has 6 O at 2.36 to 2.43 Å, where La had 6 O at 2.45 Å. At a charge of −2, with three unpaired electrons and 40% of the atoms' spin on one Ce, it has 6 O at 2.41 to 2.49 Å, where La had 6 O at 2.45 Å. At a charge of −3, with four unpaired electrons, it has 6 O at 2.35 to 2.44 Å, where La had 6 O at 2.45 Å.", "The defect's own relaxation in HSE06 gained 0.01 eV at +1, 0.01 eV at 0, 0.01 eV at −1, 0.01 eV at −2 and 0.02 eV at −3.", "At a charge of 0 the defect can capture a hole from the valence-band top, which frees 2.85 eV. The atoms then move, by 1.9 amu^½ Å in mass-weighted distance, and give 1.32 eV to phonons, so the emission peaks at 1.53 eV. Of that relaxation, 0.34 eV is the correction for the cell's size, mostly for the ions' polarisation beyond it. The motion and its forces are only those within the cell. By the forces that set off that motion, the phonons' mean energy is 58 meV, and so the Huang–Rhys factor is 23. That makes the band 0.65 eV wide at half its height in the cold, and 0.73 eV at 300 K. The two states' parabolas cross 0.44 eV up, which is the classical barrier to capture without light. Any error in HSE06's gap passes into these energies. Stiff modes rule the phonons' mean energy, so the Huang–Rhys factor is a lower bound. This isn't the light of a transition within Ce's own d or f shells, which wasn't calculated. This hybrid's light, as it's calculated here, wasn't checked against measurement.", "Where Ce has a partly filled d or f shell, its levels are less sure, since its starting structures and spins come from semilocal functionals, and a hybrid too can misplace such a shell. Spin–orbit coupling is left out, though it is strong in the f shell of Ce. Much of the conduction-band bottom lies on La, whose 4f levels r²SCAN misplaces, so the defect's levels are less sure than usual. That near the conduction-band bottom, and at so high a charge, (−1/−2) and (−2/−3) may not lie in the gap at all, given the error of the correction for the cell's size.", "The charges −1 and −2 are stable by 0.07 eV at most, which is within this method's error, so they may not all be stable. HSE06 often makes so wide a gap too narrow, by a few tenths of an eV or, in the widest, by over 2 eV, so levels may lie further from one edge or both than is given, and one just inside the true gap may be missed."], "on DD-RSH-CAM": ["Our DFT code then relaxed the perfect cell and six of the defect's structures in DD-RSH-CAM, on the same lattice. The perfect cell's atoms moved by up to 0.01 Å, which gained 0.02 eV, and the defect's structures were given the same moves beforehand. The valence-band top and the gap of 6.22 eV are DD-RSH-CAM's by our DFT code for the crystal's own cell, whose atoms were relaxed likewise, but on a k-mesh and with its symmetry kept. That widened the gap by 0.03 eV. DD-RSH-CAM's share of exact exchange falls from 100% at short range to 25% at long range, which is the inverse of the crystal's electronic permittivity, and is half way between at 0.4 Å.", "At each structure's end our DFT code searched for a lower electronic state, with the net spin free. The atoms were held in that search, so it can miss a state that is lower only once they have moved. At a charge of 0 that search didn't finish. At a charge of −2 that search didn't finish. At a charge of −3 that search didn't finish.", "With r²SCAN, VASP also relaxed the states that are stable or nearly so in a larger supercell, of 160 atoms whose images lie 16.1 Å apart, and corrected them likewise. That changed their energies by +0.01 eV at +1, 0.00 eV at 0, +0.01 eV at −1, +0.02 eV at −2 and +0.04 eV at −3. DD-RSH-CAM wasn't run in that cell, and its energies at those charges are given the same changes. Any other charge takes the change of the nearest one that was repeated.", "As the Fermi level rises through the gap, the defect's charge goes from +1 to 0, then −1, then −2, then −3. (+1/0) lies 3.76 eV above the valence-band top and 2.46 eV below the conduction-band bottom. (0/−1) lies 5.63 eV above the valence-band top and 0.58 eV below the conduction-band bottom. (−1/−2) lies 5.79 eV above the valence-band top and 0.43 eV below the conduction-band bottom. (−2/−3) lies 5.80 eV above the valence-band top and 0.41 eV below the conduction-band bottom.", "That puts (+1/0) 1.74 eV, (0/−1) 0.31 eV and (−1/−3) 0.14 eV below HSE06's conduction-band bottom. Not all of that study's levels are settled.", "At a charge of +1, it has 6 O at 2.28 Å, where La had 6 O at 2.45 Å. At a charge of 0, with one unpaired electron and 97% of the atoms' spin on one Ce, it has 6 O at 2.43 Å, where La had 6 O at 2.45 Å. At a charge of −1, with two unpaired electrons and 50% of the atoms' spin on one Ce, it has 6 O at 2.36 to 2.44 Å, where La had 6 O at 2.45 Å. At a charge of −2, with three unpaired electrons and 40% of the atoms' spin on one Ce, it has 6 O at 2.41 to 2.50 Å, where La had 6 O at 2.45 Å. At a charge of −3, with four unpaired electrons, it has 6 O at 2.36 to 2.45 Å, where La had 6 O at 2.45 Å.", "The defect's own relaxation in DD-RSH-CAM gained 0.03 eV at +1, 0.01 eV at 0, 0.02 eV at −1, 0.02 eV at −2 and 0.03 eV at −3.", "At a charge of 0 the defect can capture a hole from the valence-band top, which frees 3.76 eV. The atoms then move, by 2.1 amu^½ Å in mass-weighted distance, and give 1.61 eV to phonons, so the emission peaks at 2.14 eV. Of that relaxation, 0.36 eV is the correction for the cell's size, mostly for the ions' polarisation beyond it. The motion and its forces are only those within the cell. By the forces that set off that motion, the phonons' mean energy is 60 meV, and so the Huang–Rhys factor is 27. That makes the band 0.73 eV wide at half its height in the cold, and 0.81 eV at 300 K. The two states' parabolas cross 0.71 eV up, which is the classical barrier to capture without light. Any error in DD-RSH-CAM's gap passes into these energies. Stiff modes rule the phonons' mean energy, so the Huang–Rhys factor is a lower bound. This isn't the light of a transition within Ce's own d or f shells, which wasn't calculated. This hybrid's light, as it's calculated here, wasn't checked against measurement.", "Where Ce has a partly filled d or f shell, its levels are less sure, since its starting structures and spins come from semilocal functionals, and a hybrid too can misplace such a shell. Spin–orbit coupling is left out, though it is strong in the f shell of Ce. Much of the conduction-band bottom lies on La, whose 4f levels r²SCAN misplaces, so the defect's levels are less sure than usual.", "The charges −1 and −2 are stable by 0.08 eV at most, which is within this method's error, so they may not all be stable. In our tests on oxides of Zn, Cd or main-group metals, DD-RSH-CAM's gap was usually wider than the measured one, in nine of them by 0.7 eV on average. So this gap may be too wide, and levels may lie nearer one edge or both than is given."]}, "run_times": ["HSE06 single point, with a search for lower states, in our DFT code (80 atoms): 20 s on one H100.", "HSE06 relaxation, with a search for lower states, in our DFT code (80 atoms): 20 s on one H100.", "HSE06 band edges of the host in our DFT code (40 atoms): 65 s on 16 vCPUs (Intel Xeon).", "HSE06 relaxation of the host's own cell in our DFT code (40 atoms): 213 s on 8 vCPUs (Intel Xeon).", "HSE06 band edges of the host in our DFT code (40 atoms): 107 s on 8 vCPUs (AMD EPYC).", "HSE06 relaxation, with a search for lower states, in our DFT code, 6 runs (80 atoms): 1,182 to 7,292 s each on 8 vCPUs (AMD EPYC, Intel Xeon).", "DD-RSH-CAM single point, with a search for lower states, in our DFT code, 2 runs (80 atoms): 691 to 868 s each on 8 vCPUs (AMD EPYC).", "DD-RSH-CAM relaxation, with a search for lower states, in our DFT code, 3 runs (80 atoms): 792 to 14,785 s each on 8 vCPUs (AMD EPYC).", "DD-RSH-CAM band edges of the host in our DFT code (40 atoms): 56 s on 16 vCPUs (AMD EPYC).", "DD-RSH-CAM relaxation of the host's own cell in our DFT code (40 atoms): 200 s on 8 vCPUs (AMD EPYC).", "DD-RSH-CAM band edges of the host in our DFT code (40 atoms): 292 s on 8 vCPUs (Intel Xeon).", "DD-RSH-CAM relaxation, with a search for lower states, in our DFT code, in which at least one calculation stopped for want of memory, 4 runs (80 atoms): 14,377 to 20,598 s each on 8 vCPUs (AMD EPYC).", "HSE06 single point, with a search for lower states, in our DFT code (80 atoms): 413 s on 8 vCPUs (AMD EPYC).", "HSE06 single point of a reference in our DFT code, 2 runs (1 to 4 atoms): 25 to 67 s each on 8 vCPUs (AMD EPYC).", "r²SCAN single point, with a search for lower states, in our DFT code, 5 runs (80 atoms): 84 to 314 s each on 8 vCPUs (AMD EPYC).", "r²SCAN single point of a reference in our DFT code, 2 runs (1 to 4 atoms): 3 to 5 s each on 8 vCPUs (AMD EPYC).", "G₀W₀ of the host in our DFT code (40 atoms): 53 s on 16 vCPUs (AMD EPYC).", "G₀W₀ of a doped supercell in our DFT code (80 atoms): 142 s on 16 vCPUs (AMD EPYC)."]}